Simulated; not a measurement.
{"formula": "SrYCuTe3", "space_group": "Cmcm", "property": "refractive index and optical absorption", "method": {"name": "r²SCAN+rVV10 by independent particles, moved to HSE06's gap, without excitons, local fields, phonons or spin–orbit coupling", "program": "dft", "known_error": "In our tests on 54 crystals with direct gaps over 1.2 eV, it missed the refractive index measured below the gap by 3% on average, while Abbe numbers were about a quarter too high, and absorption near the edge was often only half the measured."}, "notes": ["If p, d or f levels of Te form a band edge, spin–orbit coupling mixes them, which can brighten a weak or forbidden transition, though not one that parity forbids, and can shrink the spread between polarisations.", "The onsets share the error of HSE06's gap. In our tests on 80 compounds of Cu or Ag, HSE06 missed the measured gap by 0.35 eV on average, and was usually too narrow.", "Coordinates of k are in the reciprocal axes of the conventional cell.", "The remaining notes are on the crystal's structure and ground state.", "r²SCAN+rVV10 puts Cu's and Ag's filled d levels too high, so such a compound's gap is typically 0.6 to 1.1 eV too narrow, and can close.", "With spin–orbit coupling a gap in r²SCAN+rVV10 is usually too narrow, so it needn't be nearer the real one than the gap without."], "caution": "Some of these results are doubtful; see the notes after them.", "values": {"refractive_index_at_long_wavelengths": 2.85, "electronic_permittivity": 8.13, "refractive_index_at_589_nm": 3.28, "refractive_index_at_589_nm_by_polarisation": {"along a": 3.25, "along b": 3.29, "along c": 3.3}, "birefringence_at_long_wavelengths": 0.068, "birefringence_at_589_nm": 0.05, "abbe_number": null, "onset_of_direct_absorption_at_1_per_μm_eV": 1.87, "onset_above_band_gap_eV": 0.65, "onset_of_direct_absorption_at_10_per_μm_eV": 2.89, "direct_absorption_at_589_nm_per_μm": 2.1, "efficiency_of_an_ideal_solar_cell_0.5_μm_thick_by_direct_absorption_percent": 17.1}, "structure": {"cell": {"a": 4.326, "b": 14.418, "c": 11.304}, "sites": [["Sr", "4c", 0, 0.2458, 0.25], ["Y", "4a", 0, 0, 0], ["Cu", "4c", 0, 0.5297, 0.25], ["Te", "4c", 0, 0.9214, 0.25], ["Te", "8f", 0, 0.3587, 0.5659]], "relaxed_in": "r²SCAN+rVV10", "starting_structure": "a calculated one, made by putting other elements into a structure from the Materials Project or the Crystallography Open Database and relaxing it with the learned potential PET-OMat"}, "ground_state": {"method": "r²SCAN+rVV10", "program": "dft", "energy_above_hull_meV_per_atom": 0, "magnetic_order": "none"}, "notes_on_the_results": {"notes": ["Every transition is moved up by 0.40 eV, which makes the least direct gap 1.52 eV, as in HSE06. The band gap in HSE06 is 1.22 eV, and without phonons nothing is absorbed between the two.", "The transition across r²SCAN+rVV10's least direct gap, at the zone-boundary point k = (0, 1, 0), is weak: its Kane energy 2|p|²/m is 0.03 eV, as a mean over polarisations (0.04 along a, 0.00 along b and 0.05 along c). That is summed over the 2 transitions within about 0.03 eV of the lowest. The first transition at that point whose mean Kane energy is 1 eV or more lies 1.46 eV higher.", "Direct absorption that is under 1 per μm, but can still matter in a thick piece, begins at the least direct gap of 1.52 eV.", "Some polarisation reaches 1 per μm at 1.63 eV, and at 2.33 eV all of them do, a spread of 0.70 eV. By axis, it is first reached at 1.63 eV along a, 1.88 eV along b and 2.33 eV along c.", "Up to 9 eV, the mean ε₂, smoothed, has a peak of 12 at 3.4 eV.", "Light of 589 nm lies above the direct gap, so the index there is the real part of a complex one, which we haven't tested and which can change fast with the wavelength. The mean index rises by 0.3001 from 656 to 486 nm, for an Abbe number of 7.6, which doesn't count, since the crystal absorbs at or near those wavelengths.", "Sunlight (AM1.5G) offers 38.9 mA/cm² above the band gap of 1.22 eV, of which a film 500 nm thick on a mirror, with no reflection at its front, absorbs 20.4 by direct transitions. With only the radiative loss of a perfect absorber with that gap, a film's efficiency would be 17.1%. With so indirect a gap a real film also absorbs with a phonon's help, as silicon does, and could be far more efficient.", "Spin–orbit coupling, which is left out, narrows the least direct gap by 0.20 eV, and may move the onsets by as much. The absorption at 589 nm could then be much stronger."]}, "run_times": {"this_property": ["HSE06 single point with band energies (12 atoms, 81 k-points, bands at 3 k-points): 59 s on 16 vCPUs (AMD EPYC).", "HSE06 single point (12 atoms, 81 k-points): 4.0 min on 16 vCPUs (AMD EPYC).", "r²SCAN+rVV10 single point with independent-particle optics, 2 runs (12 atoms, 96 k-points): 50 s (1 k-point for the optics, 40 empty bands) and 9.2 min (83 empty bands) on 4 vCPUs (AMD EPYC).", "Together these used 2.0 vCPU-hours."]}}